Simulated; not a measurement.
{"formula": "Fe4O3F5", "space_group": "Pc", "property": "relaxed structure and formation energy", "method": {"name": "r²SCAN+U (U = 2.5 eV on Fe)", "program": "dft", "known_error": "On oxides and halides with a U in our tests, it missed measured formation enthalpies by 0.03 eV per atom and volumes by 1% on average. Its competing phases and elements may have used any of our builds. Put on one zero, their energies agreed within 0.13 meV per atom in nine of ten, but about one magnetic run in fifty ended in another state."}, "notes": ["A learned potential took the relaxation's first steps, and DFT finished it. No distortion of lower symmetry was looked for, except any that an order of spins or orbitals brings, so the crystal may be unstable against one.", "The hull is built from a list of measured and predicted phases of these elements, in the same method. Most of those were relaxed by a learned potential and then loosely by DFT, which in a few left the potential's cell as it was.", "The energies of the metals with a U, and of O₂, F₂ and Cl₂, each have a shift that is fitted to measured formation enthalpies.", "In our tests on fluorides of Cr and Co, the method favoured the metal's higher valence by about 0.2 eV per metal atom, which bears on the energy above the hull.", "A label such as Fe1 counts that element's sites, in the structure's order.", "The formation energy is relative to Fe's fitted energy, O₂'s fitted energy and F₂'s fitted energy.", "In our tests on five chlorides and bromides, the gap in r²SCAN with a U was up to 1.5 eV too narrow. We have tested no fluoride, whose gap may be several eV too narrow.", "r²SCAN+U can choose the wrong magnetic order, or give one to a crystal that really has none."], "caution": "Some of these results are doubtful; see the notes after them.", "structure": {"cell": {"a": 5.551, "b": 4.642, "c": 10.514, "beta": 96.69}, "sites": [["Fe", "2a", 0, 0.1926, 0], ["Fe", "2a", 0.2431, 0.2297, 0.7528], ["Fe", "2a", 0.4848, 0.2744, 0.5333], ["Fe", "2a", 0.7424, 0.2659, 0.2698], ["O", "2a", 0.2144, 0.0391, 0.5961], ["O", "2a", 0.5163, 0.4543, 0.7098], ["O", "2a", 0.969, 0.0338, 0.8345], ["F", "2a", 0.0084, 0.4558, 0.1853], ["F", "2a", 0.2599, 0.4401, 0.935], ["F", "2a", 0.4783, 0.0537, 0.3501], ["F", "2a", 0.7164, 0.0636, 0.0903], ["F", "2a", 0.7841, 0.4576, 0.4473]], "relaxed_in": "r²SCAN+U (U = 2.5 eV on Fe)", "before_relaxation": {"source": "a calculated one from the Materials Project", "space_group": "Pc", "cell": {"a": 5.648, "b": 4.738, "c": 10.677, "beta": 97.01}, "sites": [["Fe", "2a", 0, 0.2, 0], ["Fe", "2a", 0.2382, 0.2324, 0.7532], ["Fe", "2a", 0.4858, 0.2691, 0.5303], ["Fe", "2a", 0.7381, 0.2639, 0.2672], ["O", "2a", 0.212, 0.0438, 0.5947], ["O", "2a", 0.5109, 0.4581, 0.7068], ["O", "2a", 0.9696, 0.0432, 0.8327], ["F", "2a", 0.0063, 0.4486, 0.1832], ["F", "2a", 0.2588, 0.4393, 0.9335], ["F", "2a", 0.4804, 0.05, 0.3476], ["F", "2a", 0.7172, 0.0677, 0.088], ["F", "2a", 0.7858, 0.4514, 0.4439]]}}, "values": {"formation_energy_eV_per_atom": -2.163, "energy_above_hull_meV_per_atom": 60, "band_gap_eV": 1.03, "gap_is_direct": false, "least_direct_gap_eV": 1.05, "density_g_per_cm3": 4.52, "volume_Å3_per_atom": 11.21, "magnetic_order": "antiferromagnetic", "kind_of_order_is_decided_in_this_method": true, "net_moment_μB_per_formula_unit": 0.0, "dimensions_of_bonding": 3, "is_polar": true, "nearest_neighbours_Å": {"Fe–O": 1.82, "Fe–F": 2.01}, "neighbours": {"Fe1 and Fe3": "2 O at 1.82 to 2.03 Å and 4 F at 2.02 to 2.30 Å", "Fe2": "3 O (1 at 1.86, 1 at 1.94 and 1 at 2.05 Å) and 3 F (1 at 2.03, 1 at 2.04 and 1 at 2.14 Å) [FeO₃F₃ octahedron, uneven bonds, angles 78 to 100°]", "Fe4": "2 O at 1.86 and 1.94 Å and 4 F at 2.01 to 2.10 Å [FeO₂F₄ octahedron, angles 77 to 102°]", "O1": "3 Fe (1 at 1.82, 1 at 1.86 and 1 at 2.03 Å)", "O2 and O3": "3 Fe at 1.86 to 2.05 Å", "F1": "3 Fe (1 at 2.01, 1 at 2.03 and 1 at 2.30 Å, the nearest two 129° apart)", "F2, F3 and F4": "3 Fe at 2.02 to 2.18 Å", "F5": "3 Fe (2 at 2.06 and 1 at 2.16 Å)"}, "shortest_distances_of_other_pairs_Å": {"Fe–Fe": 2.81}, "lowest_mixture_of_other_formulas": [{"formula": "Fe2O3", "space_group": "R-3c", "share_of_atoms": 0.417, "formation_energy_eV_per_atom": -1.703, "structure_is_from": "the Materials Project"}, {"formula": "FeF3", "space_group": "R-3c", "share_of_atoms": 0.333, "formation_energy_eV_per_atom": -2.638, "structure_is_from": "the Materials Project"}, {"formula": "FeF2", "space_group": "P4_2/mnm", "share_of_atoms": 0.25, "formation_energy_eV_per_atom": -2.537, "structure_is_from": "the Materials Project"}], "energy_above_that_mixture_meV_per_atom": 60}, "notes_on_the_results": {"notes": ["Through their 2 O and 4 F, Fe1, Fe3 and Fe4 each share edges with 2 Fe, and corners with 8 Fe (Fe–O/F–Fe 124 to 144°). Through its 3 O and 3 F, Fe2 shares edges with 2 Fe, and corners with 8 Fe (Fe–O/F–Fe 124 to 144°).", "Another structure of this formula, one from the Materials Project in space group Imm2, lies 23 meV per atom below the crystal. That structure has a formation energy of −2.186 eV per atom and 11.2 Å³ per atom, and is listed with 12 atoms in its primitive cell. On its own mesh of k-points, that structure's gap is 1.1 eV in r²SCAN+U (a full calculation may find another magnetic order, and a gap that differs by about 1 eV).", "Occupations of the d shells' natural orbitals, out of 1 for each spin, with U = 2.5 eV on Fe: Fe1, majority 1.00, 0.99 × 4 and minority 0.26, 0.20, 0.14, 0.13, 0.08; Fe2, majority 1.00, 0.99 × 3, 0.98 and minority 0.26, 0.20, 0.14, 0.11, 0.10; Fe3, majority 1.00 × 3, 0.99, 0.98 and minority 0.94, 0.10 × 2, 0.04, 0.03; Fe4, majority 1.00, 0.99 × 3, 0.98 and minority 0.27, 0.17, 0.14, 0.13, 0.04.", "The electrons with a U may settle in several states, and this is the lowest that a search found in this cell.", "The band gap is indirect, from the zone-boundary point k = (0.5, 0.5, 0) to the zone-boundary point k = (0.5, 0, −0.5). The least direct gap lies at the zone-boundary point k = (0.5, 0.5, 0). Here k is in the reciprocal axes of the conventional cell."]}, "run_times": {"relaxation_and_ground_state": ["The learned potential PET-OMat, first guess at the structure, which DFT may not use (24 atoms): 11 s on 4 vCPUs (AMD EPYC).", "r²SCAN+U single point, 4 runs (24 atoms): from 34 s (64 k-points, light settings) to 1.7 min (32 k-points, spin-polarised) on 4 vCPUs (Intel Xeon), summing to 4.8 min.", "r²SCAN+U single point, 58 runs (spin-polarised): from 11 s (24 atoms, 24 k-points, light settings) to 2.8 min (24 atoms, 144 k-points) on 16 vCPUs, summing to 60 min.", "r²SCAN+U search for the lowest filling of the orbitals, 2 runs (24 atoms, 8 k-points, spin-polarised, light settings): 67 s to 18 min each on 4 vCPUs (Intel Xeon).", "r²SCAN+U relaxation, 3 runs (24 atoms, 64 k-points, spin-polarised, 7 steps): 85 s to 2.0 min each on 16 vCPUs (Intel Xeon), summing to 4.9 min.", "r²SCAN+U single point with band energies, 2 runs (24 atoms, 144 k-points, spin-polarised): 97 s (bands at 39 k-points) and 3.8 min (bands at 100 k-points) on 16 vCPUs (Intel Xeon).", "Together these used 20 vCPU-hours."]}}